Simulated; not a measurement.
{"formula": "Hg7InS6Cl5", "space_group": "P-1", "property": "the gap and the moments in a hybrid functional", "method": {"name": "a hybrid functional, starting from the crystal as relaxed in r²SCAN+rVV10", "program": "dft", "settings": {"hybrid": "r2SCAN0"}, "run_in": "r²SCAN0", "as_run": ["The DFT code calculated the crystal as relaxed in r²SCAN+rVV10, with no atom moved, in r²SCAN0, which has 25% exact exchange at every range, with the rest of exchange and correlation from r²SCAN."], "in_general": "Bands and any moments are made self-consistent in the hybrid from the ground state's magnetic order, with atoms held and without spin–orbit coupling. The less a crystal screens, the more exact exchange it needs. In our tests against 125 nonmagnetic solids' measured gaps, HSE06 was mostly nearer where PBE0 gave under 5 eV, which averaged 0.5 too wide. PBE0 was nearer above. Beyond 6.5 eV both fell short. The DFT code gives the levels and the moments, and our own scripts find the band edges among them."}, "notes": ["The DFT code calculated the crystal as relaxed in r²SCAN+rVV10, with no atom moved, in r²SCAN0, which has 25% exact exchange at every range, with the rest of exchange and correlation from r²SCAN."], "structure": {"cell": {"a": 7.41, "b": 10.382, "c": 13.747, "alpha": 108.74, "beta": 104.99, "gamma": 93.9}, "sites": [["Hg", "1a", 0, 0, 0], ["Hg", "1h", 0.5, 0.5, 0.5], ["Hg", "2i", 0.0277, 0.3893, 0.663], ["Hg", "2i", 0.2147, 0.368, 0.9444], ["Hg", "2i", 0.2887, 0.1239, 0.5617], ["Hg", "2i", 0.3125, 0.7139, 0.9404], ["Hg", "2i", 0.3703, 0.9571, 0.23], ["Hg", "2i", 0.3762, 0.4589, 0.2306], ["In", "2i", 0.1185, 0.8624, 0.6763], ["S", "2i", 0.0432, 0.4995, 0.8512], ["S", "2i", 0.1292, 0.2899, 0.5064], ["S", "2i", 0.1307, 0.8324, 0.0657], ["S", "2i", 0.3609, 0.6249, 0.3924], ["S", "2i", 0.3672, 0.2696, 0.0732], ["S", "2i", 0.396, 0.9311, 0.6015], ["Cl", "2i", 0.0261, 0.9215, 0.3282], ["Cl", "2i", 0.1372, 0.2059, 0.2489], ["Cl", "2i", 0.2611, 0.6454, 0.6687], ["Cl", "2i", 0.3226, 0.9748, 0.8674], ["Cl", "2i", 0.4829, 0.3191, 0.8301]], "relaxed_in": "r²SCAN+rVV10", "starting_structure": "a measured one from the Crystallography Open Database"}, "values": {"band_gap_by_r²SCAN0_in_eV": 3.39}, "notes_on_the_results": {"notes": ["Band gap (r²SCAN0): 3.39 eV, indirect, from the zone-boundary point k = (0, 0.5, −0.5) to Γ. The least direct gap is 3.43 eV, at Γ. r²SCAN+rVV10's own gap is 1.86 eV, and its least direct gap is 1.89 eV. Here k is in the reciprocal axes of the conventional cell."]}, "run_times": {"this_calculation": ["r²SCAN0 single point with band energies (38 atoms, 6 k-points, bands at 6 k-points): 3.4 min on 32 vCPUs (Intel Xeon)."]}}